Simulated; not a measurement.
{"formula": "Na3Li2SbO5", "space_group": "C2/m", "property": "band gap", "method": {"name": "HSE06, without phonons or spin–orbit coupling, but for the values that name the coupling", "program": "dft", "known_error": "In our tests on crystals other than halides to which it gave 4 to 6 eV, HSE06 missed 14 measured band gaps by 0.4 eV on average, nearly always too narrow, and 28 edges of absorption by as much, either way."}, "notes": ["HSE06's band edges were sought on its k-mesh, at points where the ground state's bands lie at or near their edges, and where its own levels pointed to a narrower gap. So a place that symmetry doesn't fix is usually taken from those bands, and is only rough.", "The change that spin–orbit coupling makes to the gap is from HSE06 made self-consistent with it.", "Coordinates of k are in the reciprocal axes of the conventional cell."], "values": {"band_gap_eV": 4.02, "gap_type": "indirect", "valence_top_at": "near k = (0, 0.43, 0.5)", "conduction_bottom_at": "Γ", "least_direct_gap_eV": 4.35, "least_direct_gap_at": "Γ", "band_gap_with_spin_orbit_eV": 4.02, "least_direct_gap_with_spin_orbit_eV": 4.36}, "structure": {"cell": {"a": 10.134, "b": 4.226, "c": 6.348, "beta": 107.93}, "sites": [["Na", "2a", 0, 0, 0], ["Na", "4i", 0.2996, 0, 0.1646], ["Li", "4i", 0.3086, 0, 0.6125], ["Sb", "2c", 0, 0, 0.5], ["O", "2d", 0, 0.5, 0.5], ["O", "4i", 0.1447, 0, 0.3517], ["O", "4i", 0.1484, 0, 0.7898]], "relaxed_in": "r²SCAN", "starting_structure": "a calculated one, made by putting other elements into a structure from the Materials Project or the Crystallography Open Database and relaxing it with the learned potential PET-OMat"}, "ground_state": {"method": "r²SCAN", "program": "dft", "energy_above_hull_meV_per_atom": 49, "band_gap_eV": 2.95, "band_gap_with_spin_orbit_eV": 2.96, "magnetic_order": "none"}, "run_times": {"this_property": ["HSE06 single point with band energies, 2 runs (11 atoms): 5 s (30 k-points, bands at 1 k-point) and 7 s (72 k-points, bands at 4 k-points) on 16 vCPUs (AMD EPYC 9R45).", "HSE06+SOC single point with band energies (11 atoms, 30 k-points, bands at 1 k-point): 17 s on 16 vCPUs (AMD EPYC 9R45).", "Together these used 7.7 vCPU-minutes."]}}